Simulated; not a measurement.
{"material": "amorphous Bi₃₉Al₂₁W₁₀Te₃₀ oxide", "nominal_atomic_percent": {"Al": 7.5, "Bi": 13.93, "O": 64.29, "Te": 10.71, "W": 3.57}, "how_its_cells_were_made": "The learned potential PET-MAD-S 1.6 cooled 6 melts of about 101 atoms (starting temperature 3600 to 4000 K) at 80 to 88 K/ps, with its pressure corrected to DFT's, to 45% of their starting temperature, and then to 300 K in a few ps. VASP, in r²SCAN+rVV10 without spin, then relaxed each glass's atoms and volume at 0 K. Springs kept the hot anions from pairing. So fast a quench leaves more disorder than a real glass has, and the composition may really crystallise or unmix.", "cell": "Number 4 of 5. One cell's values scatter about the glass's.", "atoms_in_the_cell": {"Al": 7, "Bi": 15, "O": 67, "Te": 11, "W": 4}, "structure": {"method": "A learned potential's quench, last relaxed in r²SCAN+rVV10 by our DFT code.", "cubic_cell_side_angstrom": 11.778, "positions_angstrom": {"Al": [[3.39, 0.45, 5.53], [10.86, 8.32, 8.58], [9.59, 11.13, 1.68], [3.88, 6.25, 6.72], [6.28, 6.58, 5.04], [4.91, 8.5, 11.64], [3.19, 8.58, 2.37]], "Bi": [[9.35, 11.33, 9.82], [1.44, 4.2, 7.35], [2.22, 6.53, 9.98], [9.11, 2.55, 2.95], [6.76, 7.68, 8.35], [9.82, 5.41, 5.66], [3.69, 3.31, 10.75], [8.87, 8.92, 4.62], [2.1, 9.92, 11.2], [0.9, 7.67, 5.41], [6.49, 0.45, 6.89], [6.37, 11.5, 3.2], [9.6, 5.29, 9.15], [5.28, 0.15, 11.72], [0.44, 10.71, 7.13]], "O": [[3.13, 11.74, 10.87], [5.53, 3.9, 0.42], [8.89, 4.82, 3.6], [11.37, 0.87, 3.75], [9.83, 6.12, 11.11], [11.27, 5.17, 7.52], [2.82, 6.87, 2.1], [6.45, 5.86, 3.43], [0.0, 9.92, 4.9], [9.47, 7.26, 8.45], [10.76, 6.11, 1.83], [5.55, 1.9, 10.58], [7.31, 5.61, 8.81], [4.99, 4.32, 9.39], [11.6, 0.27, 10.79], [2.15, 6.33, 6.84], [0.27, 8.53, 7.27], [4.56, 8.78, 3.46], [2.57, 9.09, 5.72], [10.49, 0.35, 6.2], [4.09, 3.43, 3.47], [3.21, 1.71, 8.79], [3.56, 8.58, 10.43], [6.27, 7.92, 10.43], [6.74, 5.42, 6.29], [10.25, 2.84, 5.26], [1.34, 1.25, 1.1], [1.17, 3.19, 4.51], [4.63, 1.72, 5.59], [11.54, 5.37, 4.4], [11.07, 3.33, 2.22], [8.42, 0.28, 7.93], [5.27, 7.17, 0.99], [4.58, 7.0, 5.32], [11.39, 3.01, 11.13], [7.13, 1.24, 0.75], [4.21, 1.27, 1.52], [4.9, 6.69, 8.09], [1.98, 4.47, 9.37], [0.93, 6.19, 11.75], [10.59, 10.1, 8.63], [2.57, 3.62, 1.32], [3.54, 5.55, 11.43], [11.06, 10.3, 2.18], [7.94, 1.64, 5.75], [10.22, 7.47, 5.42], [6.49, 1.89, 3.51], [3.97, 11.06, 4.4], [11.75, 7.84, 10.02], [8.04, 3.66, 1.43], [5.15, 11.26, 9.26], [8.55, 7.71, 2.87], [1.98, 10.58, 8.95], [7.24, 7.96, 5.46], [6.64, 2.98, 7.68], [1.69, 0.63, 5.33], [8.02, 9.66, 9.76], [8.44, 11.24, 2.96], [6.71, 10.93, 5.19], [1.57, 9.03, 2.89], [6.34, 9.61, 0.45], [10.01, 1.04, 1.16], [0.32, 2.15, 7.02], [3.65, 11.44, 7.06], [9.06, 10.31, 0.22], [4.36, 4.51, 6.77], [3.68, 9.5, 0.95]], "Te": [[7.84, 8.78, 11.46], [11.16, 7.22, 0.1], [2.82, 2.14, 2.39], [0.24, 4.91, 2.61], [7.04, 2.93, 11.64], [4.38, 9.31, 5.25], [9.45, 1.76, 6.89], [8.01, 5.95, 2.33], [5.52, 3.09, 4.59], [4.19, 5.71, 1.47], [0.72, 10.71, 3.33]], "W": [[5.92, 4.56, 7.87], [3.47, 11.75, 8.89], [11.56, 1.54, 0.24], [0.23, 1.87, 5.17]]}}, "density": {"method": "The volume that VASP's r²SCAN+rVV10 gave after the learned potential's quench.", "known_error": "It was 4% from the measured density (root mean square) in 45 oxide glasses and dense films.", "g_per_cm3": 6.64}, "thermal_conductivity": {"method": "Calculated by the harmonic theory of Allen and Feldman, in r²SCAN+rVV10 without spin, by our plane-wave PAW DFT code. That relaxed the cell's atoms again at its volume, to 0.003 eV/Å, and found its force constants by perturbation theory, at 500 eV and Γ. They were interpolated to 4×4×4 wavevectors, with the long-ranged forces of the Born charges. A mode's diffusivity sums its couplings to the others by the heat flux, and we gave that sum's delta function a Gaussian's standard deviation of 0.93 meV, which is four spacings of the lower half of the modes. The modes have Bose–Einstein statistics, and the structure is frozen at every temperature. Anharmonicity, the long free paths of sound waves, any electrons' heat and a film's interfaces are left out.", "known_error": "It usually reads low, and it failed its check on films. For about 55 bulk oxide glasses at room temperature, it gave a median 0.8 of the measured value, and 0.65 to 1.1 for eight in ten. About a quarter of those were measured as diffusivities, which we multiplied by our own heat capacities. For 19 oxide and nitride films the median was 0.8 too, but that range was 0.5 to 1.6, and it predicted the changes between one laboratory's films no better than assuming none. In–Zn and In–Ga–Zn oxides read 0.45 to 0.75, and no oxide of Hf or Zr could be checked. Other temperatures are nearly unchecked, and the cold values can be much lower still, as Si₃N₄'s was at 100 K.", "at_300_k_w_per_m_k": 0.467, "along_x_y_and_z_at_300_k_w_per_m_k": [0.51, 0.435, 0.456], "by_temperature_w_per_m_k": {"100 K": 0.262, "150 K": 0.342, "200 K": 0.398, "250 K": 0.438, "300 K": 0.467, "400 K": 0.504, "500 K": 0.525, "600 K": 0.538}}, "dielectric_response": {"method": "Perturbation theory in r²SCAN+rVV10 by our DFT code, on a shifted 2×2×2 mesh, with the ions' part from the harmonic modes at Γ. One soft mode can dominate that part in a cell.", "known_error": "These weren't themselves checked against measurements. In 356 oxide cells both constants were a median 2% above those of a method in VASP, whose static constant erred by about 25% against measured oxides. That one was 1.6 to 1.8 times too high for five of nine films with much La or Zr, and only 0.4 to 0.6 of the four highest measured constants, those of Nb₂O₅, SrTa₂O₆, LaLuO₃ and a bismuth borate.", "electronic_dielectric_constant": 4.36, "static_dielectric_constant": 18.7, "mean_born_charges_e": {"Al": 3.02, "Bi": 4.11, "O": -2.2, "Te": 3.96, "W": 5.3}}, "notes_on_the_results": {"remarks": ["One melt gave no relaxation. The relaxation stalled."]}, "run_times": ["r²SCAN+rVV10 relaxation, perturbation theory with a field and Allen–Feldman sums in our DFT code (104 atoms): 721 s on 16 vCPUs (AMD EPYC)."]}